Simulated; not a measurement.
{"formula": "Mn3Cr4CmO12", "space_group": "Im-3", "property": "Bader charges", "method": {"name": "r²SCAN+U (U = 1.7 eV on Mn and 1 eV on Cr), with Bader's analysis of the density", "program": "our DFT code", "known_error": "In our tests on over 100 crystals, our DFT code's and VASP's mean charges of an element differed by 0.01 e in the median, and by about 0.3 e at most, in perchlorates, where our DFT code's match a calculation with all the electrons."}, "notes": ["A Bader charge is not an oxidation state: in a salt it's usually smaller, and in an alloy it also counts how the atoms share the space.", "Our own script averages the atoms' charges, and gives any maximum of the density on a bond between two like atoms of a non-metal or metalloid to those atoms.", "The values leave out spin–orbit coupling.", "The remaining notes are on the crystal's structure and ground state.", "Nearly all the compounds of Cm from which the hull is built are copies of like elements' compounds, so a missing competing phase is likelier than usual.", "In our tests on oxides, the gap in r²SCAN with a U missed measured ones by 0.5 eV on average, and was about as often too wide as too narrow.", "r²SCAN+U can choose the wrong magnetic order, or give one to a crystal that really has none."], "values": {"mean_charges_e": {"Mn": 1.8, "Cr": 1.89, "Cm": 2.15, "O": -1.26}, "mean_basin_volumes_Å3": {"Mn": 8.9, "Cr": 7.4, "Cm": 15.3, "O": 10.9}}, "structure": {"cell": {"a": 7.4}, "sites": [["Mn", "6b", 0, 0.5, 0.5], ["Cr", "8c", 0.25, 0.25, 0.25], ["Cm", "2a", 0, 0, 0], ["O", "24g", 0, 0.1754, 0.3073]], "relaxed_in": "r²SCAN+U (U = 1.7 eV on Mn and 1 eV on Cr)", "starting_structure": "a guess, made by putting other elements into another crystal's structure, with its cell estimated from like compounds, by learned potentials and a fit to DFT's volumes"}, "ground_state": {"method": "r²SCAN+U", "program": "our DFT code", "energy_above_hull_meV_per_atom": 2, "magnetic_order": "ferrimagnetic"}, "run_times": {"this_property": ["Our DFT code, r²SCAN+U single point with Bader charges (20 atoms, 6×6×6 k-mesh, spin-polarised): 57 s on 4 vCPUs (AMD EPYC)."]}}